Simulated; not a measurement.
{"formula": "BaZn3Ge2", "space_group": "C2/m", "property": "relaxed structure and formation energy", "method": {"name": "r²SCAN", "program": "dft", "known_error": "On alloys and other crystals with few anions or none in our tests, it missed measured formation enthalpies by 0.05 eV per atom and volumes by 1.5% on average. Its competing phases and elements may have used any of our builds. Put on one zero, their energies agreed within 0.13 meV per atom in nine of ten, but about one magnetic run in fifty ended in another state."}, "notes": ["A learned potential took the relaxation's first steps, and DFT finished it. No distortion of lower symmetry was looked for, except any that an order of spins or orbitals brings, so the crystal may be unstable against one.", "The hull is built from a list of measured and predicted phases of these elements, in the same method. Most of those were relaxed by a learned potential and then loosely by DFT, which in a few left the potential's cell as it was.", "The states at the Fermi level are averaged over about 0.1 eV.", "A label such as Zn1 counts that element's sites, in the structure's order.", "The formation energy is relative to bcc Ba, hcp Zn and diamond Ge.", "Our list of phases has no other structure of this formula, so none was compared."], "values": {"formation_energy_eV_per_atom": -0.305, "energy_above_hull_meV_per_atom": 78, "cohesive_energy_eV_per_atom": 2.67, "band_gap_eV": 0.0, "states_at_fermi_level_per_eV_per_atom": 0.2, "unenhanced_sommerfeld_coefficient_mJ_per_K2_per_mol_of_atoms": 0.46, "density_g_per_cm3": 6.32, "volume_Å3_per_atom": 20.95, "magnetic_order": "none", "dimensions_of_bonding": 3, "is_polar": false, "nearest_neighbours_Å": {"Zn–Ge": 2.51, "Ba–Ge": 3.37}, "neighbours": {"Ba": "7 Ge at 3.37 to 3.47 Å and 8 Zn at 3.50 to 3.95 Å", "Zn1": "3 Ge (2 at 2.58 and 1 at 2.60 Å), 7 Zn at 2.67 to 3.00 Å and 2 Ba at 3.57 and 3.70 Å [1 more Ge at 3.69 Å]", "Zn2": "4 Ge (1 at 2.55, 1 at 2.65 and 2 at 2.74 Å), 5 Zn (1 at 2.63, 2 at 3.00 and 2 at 3.01 Å) and 2 Ba at 3.50 Å", "Zn3": "3 Ge (1 at 2.51 and 2 at 2.68 Å), 6 Zn at 2.63 to 3.01 Å and 3 Ba (2 at 3.67 and 1 at 3.95 Å) [1 more Ge at 3.42 Å]", "Ge1": "6 Zn at 2.55 to 2.74 Å and 3 Ba (2 at 3.37 and 1 at 3.47 Å)", "Ge2": "4 Zn (1 at 2.51, 2 at 2.58 and 1 at 2.65 Å), 1 Ge at 2.73 Å and 4 Ba (2 at 3.39 and 2 at 3.42 Å)"}, "lowest_mixture_of_other_formulas": [{"formula": "BaZn2Ge2", "space_group": "I4/mmm", "share_of_atoms": 0.758, "formation_energy_eV_per_atom": -0.446, "structure_is_from": "the Materials Project"}, {"formula": "BaZn13", "space_group": "Fm-3c", "share_of_atoms": 0.212, "formation_energy_eV_per_atom": -0.216, "structure_is_from": "the Materials Project"}, {"formula": "Ge", "share_of_atoms": 0.03}], "energy_above_that_mixture_meV_per_atom": 78}, "structure": {"cell": {"a": 16.336, "b": 4.251, "c": 7.867, "beta": 113}, "sites": [["Ba", "4i", 0.1492, 0, 0.0665], ["Zn", "4i", 0.0417, 0, 0.3841], ["Zn", "4i", 0.321, 0, 0.5602], ["Zn", "4i", 0.4097, 0, 0.3448], ["Ge", "4i", 0.1928, 0, 0.6685], ["Ge", "4i", 0.4846, 0, 0.8166]], "relaxed_in": "r²SCAN", "before_relaxation": {"source": "a calculated one from the Alexandria database", "space_group": "C2/m", "cell": {"a": 16.436, "b": 4.369, "c": 7.917, "beta": 113.75}, "sites": [["Ba", "4i", 0.1505, 0, 0.07], ["Zn", "4i", 0.0392, 0, 0.3769], ["Zn", "4i", 0.3187, 0, 0.5587], ["Zn", "4i", 0.4096, 0, 0.3429], ["Ge", "4i", 0.1894, 0, 0.6685], ["Ge", "4i", 0.4839, 0, 0.8195]]}}, "notes_on_the_results": {"notes": ["No lower state came from starting with parallel spins.", "Its electrons could fill whole bands, but these overlap the next by at least 0.83 eV."]}, "run_times": {"relaxation_and_ground_state": ["The learned potential PET-MAD, first guess at the structure, which DFT may not use (12 atoms): 12 s on 4 vCPUs (Intel Xeon).", "r²SCAN single point, 2 runs (12 atoms): 14 s (135 k-points, light settings) and 32 s (48 k-points, spin-polarised) on 4 vCPUs (Intel Xeon).", "r²SCAN single point, 3 runs (12 atoms): from 6 s to 12 s (both of those: 135 k-points, spin-polarised, light settings) on 16 vCPUs, summing to 27 s.", "r²SCAN relaxation (12 atoms, 160 k-points, 6 steps): 21 s on 16 vCPUs (Intel Xeon).", "r²SCAN single point with band energies (12 atoms, 200 k-points, bands at 282 k-points): 26 s on 16 vCPUs (Intel Xeon).", "Together these used 24 vCPU-minutes."]}}